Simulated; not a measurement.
{"formula": "FeMoCl6", "space_group": "P-31c", "property": "one free layer's structure and bands, and the energy to peel it off the crystal", "method": {"name": "r²SCAN+U+rVV10 (U = 2.5 eV on Fe and 2.7 eV on Mo), with HSE06 for the gap that is marked so", "program": "dft", "known_error": "Layers with moments or a Hubbard U are all but untested against measurement, and in our tests of r²SCAN+rVV10 on others its exfoliation energies lay within the wide scatter of measurements for three crystals and 35% under the one measurement for a fourth, the gaps of 11 monolayers were on average a fifth narrower than tunnelling spectra give on a substrate (which itself narrows them), and the ionisation energies of three dichalcogenides were within 0.15 eV of the usual values on a substrate, so that with the narrow gaps their affinities came out 0.4 to 0.6 eV too large, while wide-gap BN's ionisation energy was 1.5 eV too small. Those tests were all without HSE06."}, "notes": ["The layer's gap and levels depend on the Hubbard U, and on the program: in our tests on three such layers, two programs' gaps differed by 0.03 to 0.5 eV.", "The layer's values leave out spin–orbit coupling.", "The free layer keeps the order of spins that it has within the crystal, though the crystal as a whole is antiferromagnetic, and no other was tried.", "The shortest contact between the crystal's layers is Cl–Cl.", "The layer was relaxed with about 14 Å of vacuum between its images, keeping its symmetry, and wasn't tested for distortions or unstable vibrations. Its cell is converged to about 0.3% by its stress, with any steps made between relaxations in fixed cells.", "The space group and the ground state are the bulk crystal's, as are the sizes of the errors in the later notes, though their warnings about the method hold for the layer too.", "The remaining notes are on the crystal's structure and ground state.", "r²SCAN+U+rVV10 can choose the wrong magnetic order, or give one to a crystal that really has none."], "caution": "Some of these results are doubtful; see the notes after them.", "structure": {"free_layer": {"layer_group_in_its_standard_setting": "p312", "cell": {"a": 6.171, "b": 6.171, "gamma": 120.0}, "columns": ["element", "x", "y", "height_Å", "moment_within_its_sphere_μB"], "atoms": [["Fe", 0.3333, 0.6667, 0.0, 4.05], ["Mo", 0.0, 0.0, 0.0, -2.13], ["Cl", 0.0228, 0.6811, -1.378, 0.1], ["Cl", 0.3189, 0.3417, -1.378, 0.1], ["Cl", 0.6583, 0.9772, -1.378, 0.1], ["Cl", 0.0228, 0.3417, 1.378, 0.1], ["Cl", 0.3189, 0.9772, 1.378, 0.1], ["Cl", 0.6583, 0.6811, 1.378, 0.1]], "relaxed_in": "r²SCAN+U+rVV10 (U = 2.5 eV on Fe and 2.7 eV on Mo)"}, "bulk_crystal": {"cell": {"a": 6.159, "c": 11.587}, "sites": [["Fe", "2a", 0, 0, 0.25], ["Mo", "2c", "1/3", "2/3", 0.25], ["Cl", "12i", 0.0123, 0.3251, 0.1314]], "relaxed_in": "r²SCAN+U+rVV10 (U = 2.5 eV on Fe and 2.7 eV on Mo)", "starting_structure": "a calculated one from the Open Quantum Materials Database"}}, "values": {"exfoliation_energy_meV_per_Å2": 12.5, "exfoliation_energy_meV_per_atom": 51, "exfoliation_energy_from_a_better_stacking_meV_per_Å2": 12.7, "layer_band_gap_eV": 1.83, "layer_gap_is_direct": null, "layer_least_direct_gap_within_one_spin_eV": 1.84, "layer_least_direct_gap_at": "M", "layer_band_gap_hse06_eV": 1.87, "layer_ionisation_energy_eV": 7.46, "layer_electron_affinity_eV": 5.64, "layer_magnetic_order": "ferrimagnetic", "layer_net_moment_μB_per_formula_unit": 2.0, "layer_thickness_between_outermost_nuclei_Å": 2.76, "layer_strain_when_freed_percent": 0.2, "layer_spacing_in_the_crystal_Å": 5.79, "shortest_contact_between_layers_Å": 3.62}, "ground_state": {"method": "r²SCAN+U+rVV10", "program": "dft", "energy_above_hull_meV_per_atom": 0, "magnetic_order": "antiferromagnetic", "kind_of_order_is_decided_in_this_method": false}, "notes_on_the_results": {"notes": ["By an estimate from runs of rigid layers, the crystal would gain 0.2 meV/Å² by sliding its layers to another stacking.", "The layer's gap comes out indirect, with its valence top at M and its conduction bottom at K, but by under 0.1 eV, too little for the method to settle.", "In HSE06, by the DFT code, at the same positions and without spin–orbit coupling, the layer's gap is 1.87 eV. The crystal's gap in HSE06 is 1.84 eV.", "The remaining notes are on the crystal's structure and ground state.", "The magnetic order is undecided, since the lowest states are too close to rank with confidence.", "The gap depends on the order: in r²SCAN+U+rVV10 and on the same k-points, another state, with a net moment of 2.0 μB per formula unit, has a gap that is 0.12 eV narrower.", "The gap in r²SCAN+U+rVV10 may be too narrow, but a U on Mo or W can also open a gap in a crystal that is really a metal."]}, "run_times": {"this_property": ["r²SCAN+U+rVV10 single point, 3 runs (spin-polarised): from 21 s (8 atoms, 16 k-points, cell with vacuum) to 30 s (16 atoms, 48 k-points) on 4 vCPUs (Intel Xeon), summing to 75 s.", "r²SCAN+U+rVV10 single point, 5 runs (16 atoms, 48 k-points, spin-polarised): 11 to 46 s each on 16 vCPUs, summing to 1.9 min.", "r²SCAN+U+rVV10 relaxation in a fixed cell, 3 runs (8 atoms, 16 k-points, spin-polarised, cell with vacuum, 4 steps): 35 to 40 s each on 4 vCPUs (Intel Xeon), summing to 1.9 min.", "r²SCAN+U+rVV10 single point with band energies, 2 runs (8 atoms, 16 k-points, bands at 18 k-points, spin-polarised, cell with vacuum): 13 to 23 s each on 16 vCPUs (Intel Xeon).", "HSE06 single point with band energies, 2 runs (spin-polarised): 37 s (16 atoms, 32 k-points, bands at 1 k-point) and 40 s (8 atoms, 12 k-points, bands at 2 k-points, cell with vacuum) on 16 vCPUs (AMD EPYC).", "PBEsol+U single point, 2 runs (spin-polarised): 12 s (8 atoms, 9 k-points, cell with vacuum) and 26 s (16 atoms, 12 k-points) on 4 vCPUs (Intel Xeon).", "HSE06 single point, 2 runs (spin-polarised): 21 s (8 atoms, 12 k-points, cell with vacuum) and 34 s (16 atoms, 32 k-points) on 16 vCPUs.", "Together these used 91 vCPU-minutes."]}}